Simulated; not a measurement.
{"formula": "Sr2TbCu2GaO7", "space_group": "Ima2", "property": "altermagnetism and spin splitting", "method": {"name": "r²SCAN+U (U = 3 eV on Cu)", "program": "our DFT code", "known_error": "Its classing of a given order agreed with a second analysis for all 137 antiferromagnets in our tests, and r²SCAN overstated the largest splitting by 40% in the one metal that we set against photoemission (Yang et al., arXiv:2405.12575)."}, "notes": ["These values belong to the calculated collinear order, which may well not be the real one, and another order would have others.", "The class leaves out the moments of the 4f electrons that are held in the core, and so holds only while those have no order of their own.", "The remaining notes are on the crystal's structure and ground state.", "Tb is calculated as trivalent, with its 4f electrons held in the core, so their moment and levels are left out. Its PAW file is pslibrary's, regenerated with an added f projector that was set by agreement with VASP.", "Tb's filled 4f level can really lie above the anions' bands, and narrow the gap greatly.", "In our tests on ten oxides and oxychlorides of divalent Cu, the gap in r²SCAN with a U missed measured ones by 0.4 eV on average, and was from 1.0 too narrow to 0.4 too wide.", "r²SCAN+U can choose the wrong magnetic order, or give one to a crystal that really has none."], "caution": "Some of these results are doubtful; see the notes after them.", "values": {"is_altermagnet_without_4f_moments": true, "largest_spin_moment_within_a_sphere_without_4f_moments_μB": 0.59, "wave_type": "d", "mean_splitting_in_the_top_1_eV_of_filled_states_eV": 0.006, "mean_splitting_in_the_bottom_1_eV_of_empty_states_eV": 0.002, "largest_splitting_in_those_filled_states_eV": 0.046, "is_clearly_below_other_sorts_of_order": false, "best_other_order_less_best_altermagnet_meV_per_magnetic_atom": 0.0}, "structure": {"cell": {"a": 22.845, "b": 5.484, "c": 5.39}, "sites": [["Sr", "8c", 0.1508, 0.0158, 0], ["Tb", "4a", 0, 0, 0.0029], ["Cu", "8c", 0.0729, 0.5007, 0.0033], ["Ga", "4b", 0.25, 0.5703, 0.9612], ["O", "4b", 0.25, 0.619, 0.6127], ["O", "8c", 0.0623, 0.2464, 0.25], ["O", "8c", 0.0647, 0.7528, 0.7563], ["O", "8c", 0.1762, 0.0433, 0.5257]], "relaxed_in": "r²SCAN+U (U = 3 eV on Cu)", "starting_structure": "a calculated one from the Materials Project"}, "ground_state": {"method": "r²SCAN+U", "program": "our DFT code", "energy_above_hull_meV_per_atom": 0, "magnetic_order_without_4f_moments": "antiferromagnetic"}, "notes_on_the_results": {"notes": ["In the calculated order, spins are opposed in all of the Cu–Cu pairs at 3.33 Å and in all at 3.84 Å. The real crystal's pattern can be another.", "It is an altermagnet, of d-wave type. No translation or inversion takes one spin's atoms to the other's, but a twofold rotation does. So the two spins' bands are split, with a sign that changes across two surfaces through Γ. Of the orders that were searched, the best that isn't an altermagnet lies within 0.5 meV per Cu of it, which is too close to rank. That compares the best order of each sort on the structure and k-points of the search's rougher runs, and so leaves out what each gains by relaxing. The two oppose about the same shares of the near pairs of spins, so a list of orders by those shares may show them as one. An order that alternates from cell to cell is no altermagnet. For each of the 4 distinct ways to double the cell, the one that is most like this order was also run, with no atom moved from this order's own relaxed structure. The lowest of those, which alternates across the (100) planes, lies within 0.5 meV per Cu of it, which is too close to rank. The energy that is given for the best other order counts the lowest of the doubled cells too.", "The splittings leave out spin–orbit coupling, and are between each band and the same band of the other spin at its k-point. A mean splitting is over a mesh of 251 k-points that is skewed to keep off the planes where symmetry allows no splitting. The largest splitting found in the top 1 eV of the filled states is 0.046 eV, between −1.04 and −1.00 eV from the valence top, at a point near k = (0.95, 0.14, 0.06). Bands are paired in order of energy, which understates a splitting where they cross. Here k is in the reciprocal axes of the conventional cell."]}, "run_times": {"this_property": ["Our DFT code, r²SCAN+U single point with band energies (26 atoms, 147 k-points, bands at 125 k-points, spin-polarised): 2.6 min on 16 vCPUs (Intel Xeon).", "Our DFT code, r²SCAN+U single point, 5 runs (spin-polarised): from 42 s (26 atoms, 72 k-points) to 2.1 min (52 atoms, 36 k-points) on 16 vCPUs (AMD EPYC), summing to 7.3 min.", "Together these used 2.6 vCPU-hours."]}}